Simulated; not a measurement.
{"formula": "InSb", "space_group": "F-43m", "property": "the gap and the moments in HISS, a hybrid with two range separations", "method": {"name": "a middle-range hybrid, starting from the crystal as relaxed in r²SCAN+rVV10", "program": "dft", "run_in": "HISS", "in_general": "HISS has exact exchange only at middle range (Lucero et al., 2012). Spin–orbit coupling and zero-point motion are left out. Allowing for those, in our tests it usually beat HSE06 in main-group semiconductors above 1.5 eV (tetrahedral ones mostly within 0.3), copper and silver halides, and wide-gap ionic crystals, though there it stays too narrow. Narrower gaps were too wide, and transition-metal oxides' by up to 3 eV. The DFT code gives the levels and the moments, and our own scripts find the band edges among them.", "caveats": ["The authors of HISS fitted its three parameters partly to the band gaps of a small set of solids, and this crystal may have been among them."]}, "notes": ["The DFT code calculated the crystal as relaxed in r²SCAN+rVV10, with no atom moved, in HISS, which has exact exchange only at middle range, on PBE: at most 36%, where two electrons are 0.8 Å apart, and none where they meet or are far apart."], "values": {"band_gap_by_HISS_in_eV": 0.65, "excess_of_the_least_direct_gap_over_the_band_gap_by_HISS_in_eV": 0}, "structure": {"cell": {"a": 6.522}, "sites": [["In", "4a", 0, 0, 0], ["Sb", "4c", 0.25, 0.25, 0.25]], "relaxed_in": "r²SCAN+rVV10", "starting_structure": "a measured one from the Crystallography Open Database"}, "notes_on_the_results": {"notes": ["Band gap (HISS): 0.65 eV, direct, at Γ. r²SCAN+rVV10's own gap is 0.11 eV, and direct."]}, "run_times": {"this_calculation": ["HISS single point (2 atoms, 6×6×6 k-mesh): 6 s on 16 vCPUs (Intel Xeon).", "HISS single point with band energies (2 atoms, 6×6×6 k-mesh, bands at 2 k-points): 80 s on 16 vCPUs (Intel Xeon).", "Together these used 23 vCPU-minutes."]}}